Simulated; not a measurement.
{"formula": "BeSiAsP", "space_group": "Cc", "property": "thermal expansion", "method": {"name": "the quasi-harmonic approximation to first order (Grüneisen's relation), by finite displacements in r²SCAN", "program": "The DFT code for the forces and stresses, with our own scripts for the phonons and their sums", "known_error": "In our test of r²SCAN on 31 insulators without moments, mostly simple and all bonded in three dimensions, the mean coefficient near 300 K was typically 9% from the measured one, and nine in ten were within 20%, while the seven whose axes were compared, all uniaxial, were typically 1 × 10⁻⁶/K off along an axis and 4 at worst, which a crystal that expands more may exceed."}, "notes": ["The phonons are frozen waves at 3 special wavevectors, in supercells of up to 32 atoms, with the crystal pulled and pushed by up to 0.8%.", "The modes and the stiffness are kept as at 0 K, so above 300 K a real crystal's coefficient usually rises further than these do.", "The full quasi-harmonic approximation, which lets the crystal soften as it swells and here, as a simplification, takes each frequency as a straight line in the strain, tends to overshoot in insulators.", "The listed modes are at the volume of 0 K, and their Grüneisen parameters are for pressure from all sides. A single mode's is less sure than a group's, above all at a low frequency.", "Left out are defects, melting and other changes of phase, and any anharmonicity beyond the modes' shift with strain.", "A mean coefficient is over the directions, and at one temperature unless a range is named. The bulk moduli are Reuss's bound. Those at 0 and 300 K are the static lattice's at those temperatures' volumes, so they have only the softening that comes from swelling. The modes are grouped by frequency, and their Grüneisen parameters are weighted by heat capacity. Those, the thermal pressures and any compliances are at the volume of 0 K with zero-point motion, and the mean coefficient is the thermal pressure over three times the modulus there.", "Wavevectors q are in the reciprocal axes of the conventional cell.", "The remaining notes are on the crystal's structure and ground state.", "The gap in r²SCAN is typically 20 to 30% too narrow, by our tests."], "values": {"mean_linear_expansion_at_300_K_1e-6_per_K": 5.0, "expansion_by_axis_at_300_K_1e-6_per_K": {"a": 5.0, "b": 5.0, "c": 4.9}, "principal_expansions_at_300_K_1e-6_per_K": [4.9, 5.0, 5.1], "mean_linear_expansion_by_temperature_1e-6_per_K": {"100 K": 0.9, "200 K": 3.4, "300 K": 5.0, "400 K": 5.9, "500 K": 6.3, "700 K": 6.8, "1000 K": 7.0, "1300 K": 7.1}, "mean_linear_expansion_from_300_to_1000_K_1e-6_per_K": 6.5, "fully_quasi_harmonic_expansion_at_300_K_1e-6_per_K": 5.1, "mean_gruneisen_parameter_at_300_K": 0.74, "mean_frequency_by_third_of_the_modes_cm-1": {"lowest": 148, "middle": 349, "highest": 522}, "gruneisen_parameter_by_third_of_the_modes": {"lowest": 0.1, "middle": 0.9, "highest": 1.5}, "part_of_mean_expansion_by_third_of_the_modes_1e-6_per_K": {"lowest": 0.4, "middle": 2.1, "highest": 2.6}, "thermal_pressure_at_300_K_MPa_per_K": 1.3, "zero_point_swelling_percent_of_volume": 0.7, "volume_at_300_K_Å3_per_atom": 17.93, "density_at_300_K_g_per_cm3": 3.31, "static_bulk_modulus_GPa": 92, "bulk_modulus_at_0_K_GPa": 90, "bulk_modulus_at_300_K_GPa": 89, "heat_capacity_at_constant_pressure_at_300_K_J_per_K_mol_atoms": 19.7, "specific_heat_at_300_K_J_per_g_K": 0.55, "calculated_wavevectors": [{"at": "q = (0, 0, 1/4)", "percent_of_zone": 25.0, "modes_as_cm-1_and_gruneisen_parameter": [[74, 0.5], [74, 0.5], [105, 1.0], [141, -0.3], [141, -0.3], [167, 0.0], [189, -0.1], [202, -0.16], [206, -0.08], [291, 0.85], [296, 0.96], [300, 0.93], [396, 1.22], [401, 1.19], [447, 1.19], [449, 1.35], [469, 1.23], [472, 1.45], [516, 1.47], [517, 1.48], [538, 1.36], [539, 1.49], [577, 1.44], [585, 1.47]]}, {"at": "q = (1/2, 1/2, −1/4)", "percent_of_zone": 50.0, "modes_as_cm-1_and_gruneisen_parameter": [[115, 0.1], [121, 0.1], [129, 0.0], [141, 0.0], [171, 0.48], [180, 0.72], [193, 0.24], [215, 0.3], [229, 0.45], [267, 0.72], [273, 0.86], [293, 0.86], [395, 1.08], [401, 0.99], [446, 1.09], [452, 1.23], [467, 1.19], [472, 1.31], [504, 1.58], [511, 1.49], [530, 1.57], [537, 1.63], [555, 1.67], [568, 1.43]]}, {"at": "q = (1, 0, −1/4)", "percent_of_zone": 25.0, "modes_as_cm-1_and_gruneisen_parameter": [[115, -0.1], [117, -0.2], [122, -0.2], [122, -0.3], [137, 0.2], [139, 0.1], [172, 0.05], [185, 0.06], [263, 0.7], [277, 0.88], [300, 0.9], [308, 0.86], [405, 1.02], [416, 0.9], [446, 1.06], [457, 1.14], [476, 1.11], [482, 1.24], [515, 1.5], [516, 1.52], [528, 1.53], [530, 1.62], [567, 1.56], [573, 1.68]]}]}, "structure": {"cell": {"a": 7.39, "b": 7.39, "c": 6.372, "beta": 125.22}, "sites": [["Be", "4a", 0, 0.133, 0], ["Si", "4a", 0.0134, 0.3807, 0.4999], ["As", "4a", 0.1241, 0.1164, 0.7501], ["P", "4a", 0.1392, 0.3685, 0.2499]], "relaxed_in": "r²SCAN", "starting_structure": "a calculated one from the Open Quantum Materials Database"}, "ground_state": {"method": "r²SCAN", "program": "dft", "energy_above_hull_meV_per_atom": 4, "magnetic_order": "none"}, "notes_on_the_results": {"notes": ["As a check, a set that samples the zone more coarsely (2 special wavevectors, in supercells of up to 16 atoms) gives a mean coefficient of 4.9 × 10⁻⁶/K and a mean Grüneisen parameter of 0.72, both at 300 K. In one direction the two sets' coefficients differ by up to 0.1 × 10⁻⁶/K. Both sets were chosen by the learned potentials PET-OMAD and PET-MAD, which give 4.7 and 5.4 × 10⁻⁶/K for the mean coefficient at 300 K, on structures that the potentials relaxed and DFT didn't.", "In the coarser set of wavevectors, the Grüneisen parameters of the groups of modes differ by up to 0.05, and their mean frequencies by up to 2%.", "Modes with a negative Grüneisen parameter cancel 3% of what the rest adds to the mean coefficient. In the coarser set that share is 4%.", "In so low a symmetry the expansion's principal directions needn't be the cell's axes. That of the lowest coefficient lies at 46° to a, 90° to b and 9° to c, and that of the highest at 44° to a, 90° to b and 81° to c. At the rate that holds at 300 K, β changes by −0.01° for each 1000 K.", "In DFT the crystal has no imaginary mode at the wavevectors that were calculated for these numbers, near the volume that zero-point motion gives it. It is stable throughout the zone in the learned potentials PET-OMAD, PET-MAD and PET-OMat, on structures that the potentials relaxed and DFT didn't.", "A separate calculation of its harmonic spectrum, by frozen waves, found no imaginary mode at its own wavevectors."]}, "run_times": {"this_property": ["The learned potential PET-OMAD, relaxation, and quasi-harmonic phonons in supercells (8-atom unit cell): 84 s on 4 vCPUs (Intel Xeon).", "The learned potential PET-MAD, relaxation, and quasi-harmonic phonons in supercells (8-atom unit cell): 2.0 min on 4 vCPUs (Intel Xeon).", "The learned potential PET-OMat, relaxation, and quasi-harmonic phonons in supercells (8-atom unit cell): 52 s on 4 vCPUs (Intel Xeon).", "r²SCAN single point, 52 runs (8 atoms, 147 k-points): 9 to 21 s each on 4 vCPUs (AMD EPYC), summing to 12 min.", "r²SCAN single point, 680 runs: from 6 s (16 atoms, 72 k-points) to 36 s (32 atoms, 48 k-points) on 16 vCPUs, summing to 3.2 h.", "Together these used 52 vCPU-hours."]}}